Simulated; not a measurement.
{"formula": "NiCu", "space_group": "R-3m", "property": "surface energy and work function", "of": {"face": "(0 1 -1 2)", "termination": "NiCu, with NiCu at 1.06 Å beneath it as cut"}, "method": {"name": "r²SCAN on a slab", "program": "dft", "known_error": "In our r²SCAN tests on four faces of Fe and Ni, work functions were 0.25 to 1.0 eV too low, and Fe's mean surface energy matched measurement; other magnets' are untested."}, "notes": ["The slab was started in the crystal's magnetic order, and no other was tried at the face.", "The surface stress is rough: in our test on one face of a metal, it went from 0.8 to 1.9 N/m with the mesh and the thickness.", "The moments are sizes, for each element's outermost atoms, however deep those lie. Each is within a sphere whose radius is about 0.4 of its atom's shortest bond, so a change in that bond at the face changes the value by that alone.", "The cut breaks 24.2 Cu–Cu (2.49 to 2.53 Å), 24.2 Ni–Ni (2.44 to 2.49 Å) and 19.4 Ni–Cu (2.51 Å) bonds per nm², for the two new faces together.", "The slab is bare and stoichiometric. A learned potential (PET-OMat) chose its cut and starting positions, from which r²SCAN relaxed it. A reconstruction may have been missed, and no other thickness was tried.", "The remaining notes are on the crystal's structure and ground state.", "r²SCAN can give a metal moments that are too large, or that the real one lacks, and can choose the wrong order."], "caution": "The crystal's structure or ground state is in some doubt; see the notes after the results.", "values": {"surface_energy_J_per_m2": 2.17, "work_function_eV": 4.54, "tensile_surface_stress_averaged_over_directions_N_per_m": 1.6, "outer_atoms_move_out_from_slab_middle_A": {"Ni": -0.16, "Cu": -0.04}, "moment_within_spheres_of_topmost_atoms_μB": {"Ni": 0.9}, "their_moment_within_spheres_in_the_crystal_μB": {"Ni": 0.7}}, "structure": {"cell": {"a": 2.488, "c": 24.491}, "sites": [["Ni", "6c", 0, 0, 0.1265], ["Cu", "6c", 0, 0, 0.376]], "relaxed_in": "r²SCAN", "starting_structure": "a calculated one from the Alexandria database", "slab": {"atoms": 40, "thickness_A": 10.6, "surface_cell": {"a": 2.49, "b": 16.58, "gamma": 90.0}}}, "ground_state": {"method": "r²SCAN", "program": "dft", "energy_above_hull_meV_per_atom": 30, "magnetic_order": "antiferromagnetic", "kind_of_order_is_decided_in_this_method": false}, "notes_on_the_results": {"notes": ["Another cut of this face gives 2.15 J/m².", "The remaining notes are on the crystal's structure and ground state.", "The magnetic order is undecided, since the lowest states are too close to rank with confidence."]}, "run_times": {"this_property": ["The learned potential PET-OMat, first guess at the structure, which DFT may not use (8 atoms): 11 s on 4 vCPUs (AMD EPYC).", "The learned potential PET-OMat, screening and relaxations of candidate slabs, 3 runs (at most 96 atoms): from 54 s (1 face) to 80 s (13 faces) on 16 vCPUs, summing to 3.2 min.", "r²SCAN relaxation in a fixed cell, 4 runs (spin-polarised, cell with vacuum, 4 steps): from 16 s (8 atoms, 225 k-points) to 3.1 min (40 atoms, 45 k-points) on 16 vCPUs (Intel Xeon), summing to 9.1 min.", "r²SCAN single point (8 atoms, 484 k-points, spin-polarised, cell with vacuum): 76 s on 4 vCPUs (Intel Xeon).", "r²SCAN single point, 6 runs (spin-polarised): from 56 s (8 atoms, 2,728 k-points) to 6.7 min (40 atoms, 88 k-points, cell with vacuum) on 16 vCPUs, summing to 24 min.", "Together these used 9.7 vCPU-hours.", "These runs were for 4 cuts of its faces together."]}}